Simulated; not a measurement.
{"formula": "NaLa(SeO3)2", "space_group": "P2_1/c", "property": "elastic stiffness", "method": {"name": "r²SCAN, from the stresses under strains of about 1% with the atoms relaxed, at 0 K", "program": "dft", "known_error": "In our tests of r²SCAN on semiconductors and insulators without moments, the bulk modulus was typically 6% from the measured one (167 crystals), and the shear modulus 4%, mostly too high (57)."}, "notes": ["The constants are the independent ones, in Voigt's notation, with x along a and y in the plane of a and b.", "The first three moduli are a polycrystal's, as Hill's means of Reuss's and Voigt's bounds, and they give the sound speeds and the Debye temperature. The hydrostatic bulk modulus is a single crystal's, in the limit of zero pressure. The minimum conductivity is Cahill's estimate of what vibrations alone would carry in the same solid fully disordered, at high temperature, and isn't the crystal's.", "An elastically stable crystal can still have unstable vibrations.", "The remaining notes are on the crystal's structure and ground state.", "The gap in r²SCAN is typically 20 to 30% too narrow, by our tests."], "values": {"bulk_modulus_GPa": 54.7, "shear_modulus_GPa": 28.9, "young_modulus_GPa": 73.7, "poisson_ratio": 0.28, "elastically_stable": true, "elastic_constants_GPa": {"C11": 97.6, "C12": 25.9, "C13": 39.4, "C22": 107, "C23": 34.0, "C33": 92.4, "C44": 27.6, "C55": 33.2, "C66": 21.9, "C15": -7.0, "C25": -3.0, "C35": -5.2, "C46": -4.1}, "density_g_per_cm3": 4.69, "hydrostatic_bulk_modulus_GPa": 54.2, "bulk_modulus_bounds_GPa": [54.2, 55.1], "shear_modulus_bounds_GPa": [28.1, 29.7], "universal_anisotropy_index": 0.3, "bulk_over_shear_modulus": 1.89, "young_moduli_along_x_y_z_GPa": [78.8, 92.8, 70.8], "linear_compressibilities_along_x_y_z_per_TPa": [6.43, 5.95, 6.05], "longitudinal_sound_speed_km_per_s": 4.46, "transverse_sound_speed_km_per_s": 2.48, "mean_sound_speed_km_per_s": 2.76, "debye_temperature_K": 336, "minimum_lattice_thermal_conductivity_W_per_m_K": 0.87}, "structure": {"cell": {"a": 6.683, "b": 6.773, "c": 13.619, "beta": 107.32}, "sites": [["Na", "4e", 0.0791, 0.1715, 0.3831], ["La", "4e", 0.4934, 0.6182, 0.836], ["Se", "4e", 0.0336, 0.1657, 0.1389], ["Se", "4e", 0.3765, 0.6476, 0.5688], ["O", "4e", 0.1241, 0.6612, 0.8332], ["O", "4e", 0.135, 0.2092, 0.5568], ["O", "4e", 0.2486, 0.1751, 0.2449], ["O", "4e", 0.3034, 0.7188, 0.1605], ["O", "4e", 0.4553, 0.515, 0.3544], ["O", "4e", 0.4678, 0.1829, 0.464]], "relaxed_in": "r²SCAN", "starting_structure": "a measured one from the Crystallography Open Database"}, "ground_state": {"method": "r²SCAN", "program": "dft", "energy_above_hull_meV_per_atom": 0, "magnetic_order": "none"}, "run_times": {"this_property": ["r²SCAN relaxation in a fixed cell for the elastic constants, 9 runs (40 atoms, 36 k-points): from 41 s (5 steps) to 3.4 min (7 steps) on 16 vCPUs, summing to 15 min."]}}